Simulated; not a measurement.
{"formula": "Ca2NiZn4Ga3", "space_group": "P-4m2", "property": "relaxed structure and formation energy", "method": {"name": "r²SCAN", "program": "dft", "known_error": "On alloys and other crystals with few anions or none in our tests, it missed measured formation enthalpies by 0.05 eV per atom and volumes by 1.5% on average. Its competing phases and elements may have used any of our builds. Put on one zero, their energies agreed within 0.13 meV per atom in nine of ten, but about one magnetic run in fifty ended in another state."}, "notes": ["A learned potential took the relaxation's first steps, and DFT finished it. No distortion of lower symmetry was looked for, except any that an order of spins or orbitals brings, so the crystal may be unstable against one.", "The hull is built from a list of measured and predicted phases of these elements, in the same method. Most of those were relaxed by a learned potential and then loosely by DFT, which in a few left the potential's cell as it was.", "In our tests the cohesive energies of 22 transition metals missed by 0.4 eV per atom on average, and a compound carries its elements' errors in proportion.", "The states at the Fermi level are averaged over about 0.1 eV.", "A label such as Zn1 counts that element's sites, in the structure's order.", "Our list of phases has no other structure of this formula, so none was compared."], "structure": {"cell": {"a": 4.162, "c": 10.474}, "sites": [["Ca", "2g", 0, 0.5, 0.2436], ["Ni", "1a", 0, 0, 0], ["Zn", "1c", 0.5, 0.5, 0.5], ["Zn", "1d", 0, 0, 0.5], ["Zn", "2g", 0, 0.5, 0.8759], ["Ga", "1b", 0.5, 0.5, 0], ["Ga", "2g", 0, 0.5, 0.6398]], "relaxed_in": "r²SCAN", "before_relaxation": {"source": "a calculated one from the Alexandria database", "space_group": "P-4m2", "cell": {"a": 4.233, "c": 10.518}, "sites": [["Ca", "2g", 0, 0.5, 0.2425], ["Ni", "1a", 0, 0, 0], ["Zn", "1c", 0.5, 0.5, 0.5], ["Zn", "1d", 0, 0, 0.5], ["Zn", "2g", 0, 0.5, 0.8761], ["Ga", "1b", 0.5, 0.5, 0], ["Ga", "2g", 0, 0.5, 0.6396]]}}, "values": {"formation_energy_eV_per_atom": -0.331, "energy_above_hull_meV_per_atom": 93, "cohesive_energy_eV_per_atom": 2.65, "band_gap_eV": 0.0, "states_at_fermi_level_per_eV_per_atom": 0.43, "unenhanced_sommerfeld_coefficient_mJ_per_K2_per_mol_of_atoms": 1.01, "density_g_per_cm3": 5.58, "volume_Å3_per_atom": 18.14, "magnetic_order": "none", "dimensions_of_bonding": 3, "is_polar": false, "nearest_neighbours_Å": {"Ni–Zn": 2.45, "Zn–Ga": 2.45, "Ca–Ga": 3.19}, "neighbours": {"Ca": "6 Ga (4 at 3.19 and 2 at 3.29 Å), 8 Zn (4 at 3.20 and 4 at 3.40 Å) and 2 Ni at 3.29 Å", "Ni": "4 Zn at 2.45 Å, 4 Ga at 2.94 Å and 4 Ca at 3.29 Å [distorted cuboctahedron]", "Zn1 and Zn2": "4 Ga at 2.54 Å, 4 Zn at 2.94 Å and 4 Ca at 3.40 Å [distorted cuboctahedron]", "Zn3": "2 Ni at 2.45 Å, 3 Ga (2 at 2.45 and 1 at 2.47 Å) and 4 Ca at 3.20 Å", "Ga1": "4 Zn at 2.45 Å, 4 Ni at 2.94 Å and 4 Ca at 3.29 Å [distorted cuboctahedron]", "Ga2": "5 Zn (1 at 2.47 and 4 at 2.54 Å) and 4 Ca at 3.19 Å"}, "lowest_mixture_of_other_formulas": [{"formula": "Ca2Ni3Zn14", "space_group": "R-3m", "share_of_atoms": 0.538, "formation_energy_eV_per_atom": -0.284, "structure_is_from": "our own calculations"}, {"formula": "CaGa2", "space_group": "P6_3/mmc", "share_of_atoms": 0.424, "formation_energy_eV_per_atom": -0.601, "structure_is_from": "the Materials Project"}, {"formula": "Ni3ZnGa3", "space_group": "Ia-3d", "share_of_atoms": 0.026, "formation_energy_eV_per_atom": -0.393, "structure_is_from": "the Materials Project"}, {"formula": "CaNi2Ga3", "space_group": "Cmcm", "share_of_atoms": 0.011, "formation_energy_eV_per_atom": -0.514, "structure_is_from": "the Materials Project"}], "energy_above_that_mixture_meV_per_atom": 93}, "notes_on_the_results": {"notes": ["The formation energy is relative to fcc Ca, ferromagnetic fcc Ni, hcp Zn and α-Ga.", "No lower state came from starting with parallel or opposed spins."]}, "run_times": {"relaxation_and_ground_state": ["The learned potential PET-OMat, first guess at the structure, which DFT may not use (10 atoms): 12 s on 4 vCPUs (AMD EPYC).", "r²SCAN single point, 8 runs (10 atoms): from 10 s (196 k-points, light settings) to 63 s (196 k-points, spin-polarised, light settings) on 4 vCPUs (Intel Xeon), summing to 3.8 min.", "r²SCAN single point, 3 runs (20 atoms, spin-polarised, light settings): from 7 s (100 k-points) to 36 s (98 k-points) on 16 vCPUs, summing to 60 s.", "r²SCAN relaxation (10 atoms, 196 k-points, 5 steps): 45 s on 4 vCPUs (Intel Xeon).", "r²SCAN relaxation (10 atoms, 486 k-points, 5 steps): 30 s on 16 vCPUs (Intel Xeon).", "r²SCAN single point with band energies (10 atoms, 256 k-points, bands at 126 k-points): 10 s on 16 vCPUs (AMD EPYC).", "Together these used 46 vCPU-minutes."]}}